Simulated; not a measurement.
{"formula": "AgZnNiF6", "space_group": "C2/c", "property": "effective masses", "method": {"name": "r²SCAN+U without spin–orbit coupling or phonons, as the bare bands' conductivity masses, averaged over each edge's carriers at 300 K", "program": "The DFT code and BoltzTraP2 26.3.1"}, "notes": ["A carrier's mass is the harmonic mean over directions.", "The distance to the next band is the least at one k-point, among the states within 0.1 eV of the edge.", "A density-of-states mass is that of one band with both spins which would hold as many carriers.", "The moments are held in their order, which a real crystal may have lost at 300 K. Another order, even of nearly the same energy, can halve or double a heavy mass.", "These masses can depend strongly on the U, and with the same U two codes differed by a quarter in one of our tests. Real carriers in such a crystal may hop as small polarons, which are left out.", "Coordinates of k are in the reciprocal axes of the conventional cell.", "The remaining notes are on the crystal's structure and ground state.", "r²SCAN+U can choose the wrong magnetic order, or give one to a crystal that really has none."], "caution": "Some of these results are doubtful; see the notes after them.", "structure": {"cell": {"a": 5.152, "b": 9.213, "c": 9.528, "beta": 91.56}, "sites": [["Ag", "4a", 0, 0, 0], ["Zn", "4e", 0, 0.3167, 0.25], ["Ni", "4e", 0, 0.6482, 0.25], ["F", "8f", 0.1596, 0.4864, 0.363], ["F", "8f", 0.1832, 0.1534, 0.3682], ["F", "8f", 0.1872, 0.2013, 0.8585]], "relaxed_in": "r²SCAN+U (U = 2.4 eV on Ni)", "starting_structure": "a calculated one from the Alexandria database"}, "values": {"electron_mass_mₑ": 2.6, "electron_masses_by_direction_mₑ": {"at 25° from [101]": 1.3, "at 8° from [10−1]": 4.0, "along b": 10}, "electron_density_of_states_mass_mₑ": 3.0, "effective_density_of_conduction_states_at_300_K_per_cm3": 1.3e+20, "conduction_bottom_at": "near k = (0.38, 0, 0.34)", "distance_to_the_next_conduction_band_of_its_spin_eV": 0.15, "distance_to_the_conduction_bottom_of_the_other_spin_eV": 3.44, "hole_mass_mₑ": 5.1, "hole_masses_by_direction_mₑ": {"along b": 3.6, "along [101]": 5.1, "at 27° from a": 8.8}, "hole_density_of_states_mass_mₑ": 4.8, "effective_density_of_valence_states_at_300_K_per_cm3": 2.6e+20, "valence_top_at": "near k = (0.3, 0, −0.38)", "distance_to_the_next_valence_band_of_its_spin_eV": 0.0, "distance_to_the_valence_top_of_the_other_spin_eV": 0.18}, "ground_state": {"method": "r²SCAN+U", "program": "dft", "energy_above_hull_meV_per_atom": 32, "magnetic_order": "ferrimagnetic", "kind_of_order_is_decided_in_this_method": false}, "notes_on_the_results": {"notes": ["HSE06 puts the valence top at zone-boundary point k = (0, 1, 0), so the holes' masses may differ from these.", "The gap of these bands, 0.64 eV, is well under HSE06's, 2.09, but HSE06 can overstate the gaps of such compounds, so either may be the nearer.", "The remaining notes are on the crystal's structure and ground state.", "The crystal's relaxation began in space group P-31c with 18 atoms in the primitive cell, and didn't keep that symmetry.", "The magnetic order is undecided, since the lowest states are too close to rank with confidence.", "The gap depends on the order: in r²SCAN+U and on the same k-points, another state, with opposed spins and no net moment, has a gap that is 0.15 eV wider.", "The crystal has moments on Ag, which has no U, and in our tests on such compounds the gap in r²SCAN+U was typically a third of HSE06's."], "on_the_method": {"known_error": "We have no test on magnets or on bands as narrow as its holes', whose masses depend strongly on the functional and the U, and whose real carriers often hop as small polarons."}}, "run_times": {"this_property": ["r²SCAN+U single point with band energies, 6 runs (18 atoms, 160 k-points, spin-polarised): from 15 s (bands at 1 k-point) to 59 s (bands at 320 k-points) on 16 vCPUs (AMD EPYC), summing to 4.2 min.", "BoltzTraP2, band interpolation and Boltzmann transport (18 atoms, 8 bands, 591 irreducible k-points): 9 s on 4 vCPUs (Intel Xeon).", "Together these used 67 vCPU-minutes."]}}